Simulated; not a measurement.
{"material": "amorphous C₅₁H₄₉ at 1.513 g/cm³", "family": "covalent amorphous films", "design": {"base": "C", "second": "H", "second_percent": 49, "third": null, "third_percent": 0, "fourth": null, "fourth_percent": 0, "packing": 67}, "nominal_atomic_percent": {"C": 51.0, "H": 49.0}, "method": "One cell of this glass, which learned potentials quenched from the melt and DFT then relaxed. One cell's values scatter about the glass's. Springs hindered gas molecules from forming while it was hot, and where there is Si they also hinder any O from bonding to C or H. The density is an input. So fast a quench leaves far more dangling bonds than a real film has, and the composition may really crystallise or unmix. VASP then calculated the cells in r²SCAN+rVV10 at one k-point, without spin. A cell counts as relaxed if no force is over 0.15 eV/Å. A learned potential proposes how the ions follow a strain or a field, and directions in which it slides are pinned. That can leave one cell's modulus a fifth too high. The moduli are Voigt's averages, an upper bound. Neighbours are counted within 0.4 Å of the sum of their covalent radii but not across four-membered rings, and their means are over the atoms other than hydrogen. The mean bond length averages each kind of bond's median, and leaves out bonds to hydrogen. The formation energy is from the elements' crystals and molecules, whose runs had their own cutoff and k-meshes, with no correction. The electrons' responses are plain r²SCAN's. The spectrum is of independent electrons on a finer mesh, with the empty bands raised by HSE06's shift. The index is at 633 nm, from ε∞ in a finite field, with that spectrum's dispersion. A defect's absorption can pull a cell's index below √ε∞.", "check_against_measurements": {"summary": "Against measurements on deposited films, at their measured densities, this method's mean error, and its root-mean-square error in a change, were: Young's modulus 15% high and 31% (9 cases, and 4 with no value); index 31% high and 76% (10 cases, and 7 with no value); dielectric constant κ 4% low and 23% (13 cases, and 1 with no value). Over amorphous materials of all sorts, they were 1% high and 2% for 50 bond lengths, and 1% high and 13% for 53 coordination numbers. The index did no better than predicting no change. No formation energy or thermal conductivity was compared.", "properties": {"Young's modulus": {"bar": "missed, with an error in a change of 31%, against a bar of 22% and 143% for predicting no change", "least_change_taken_as_resolved": "37%"}, "dielectric constant κ": {"bar": "missed, with an error in a change of 23%, against a bar of 15% and 40% for predicting no change", "least_change_taken_as_resolved": "27%"}, "mean bond length": {"bar": "missed, with an error in a change of 2.7% among films, against a bar of 2% and 22% for predicting no change", "least_change_taken_as_resolved": "4%"}, "mean coordination number": {"bar": "missed, with an error in a change of 13% (15% among films), against a bar of 10% and 69% for predicting no change", "least_change_taken_as_resolved": "17%"}}, "failed": {"refractive index": "an error in a change of 76%, against a bar of 3.5% and 18% for predicting no change"}}, "atoms_in_the_cell": {"C": 77, "H": 74}, "density_g_per_cm3": 1.513, "youngs_modulus_gpa": 46.745, "mean_coordination": 3.403, "mean_bond_length_angstrom": 1.478, "formation_energy_ev_per_atom": 0.057, "pressure_gpa": 3.432, "bulk_modulus_gpa": 41.39, "shear_modulus_gpa": 17.818, "hse06_gap_between_levels_at_gamma_ev": 0.315, "failures": ["It gave no response to a field. Its gap in r²SCAN is under 0.25 eV, which is too narrow for a finite field."], "structure_from_the_learned_potential": {"cubic_cell_side_angstrom": 10.313, "positions_angstrom": {"C": [[2.521, 9.533, 4.737], [5.294, 1.371, 9.434], [4.722, 6.606, 3.869], [0.889, 5.984, 8.38], [8.421, 7.195, 7.487], [0.198, 7.242, 9.021], [4.408, 5.646, 7.072], [8.908, 1.867, 3.238], [10.038, 3.954, 2.776], [4.808, 5.817, 10.151], [10.095, 9.827, 10.154], [0.77, 5.418, 4.575], [3.722, 5.032, 8.045], [7.002, 9.937, 0.952], [6.748, 7.538, 1.069], [2.117, 0.264, 1.474], [1.572, 5.977, 3.613], [7.009, 8.751, 1.661], [10.095, 4.318, 4.237], [5.746, 3.829, 2.946], [5.764, 0.3, 8.481], [9.376, 0.687, 5.33], [0.358, 9.681, 8.785], [0.989, 5.83, 5.931], [2.308, 7.233, 3.765], [6.672, 3.322, 9.235], [9.087, 9.703, 4.582], [8.992, 7.191, 8.911], [3.903, 9.623, 9.471], [9.582, 1.834, 4.435], [7.261, 8.139, 7.425], [7.124, 7.507, 3.806], [3.579, 3.748, 10.143], [7.053, 0.316, 7.888], [2.605, 2.894, 9.572], [0.624, 8.475, 8.285], [4.863, 9.619, 8.352], [8.301, 4.233, 0.415], [2.707, 1.517, 9.806], [5.994, 7.678, 7.329], [0.347, 5.536, 7.069], [8.068, 0.749, 2.818], [3.242, 1.059, 0.969], [0.432, 8.813, 0.818], [0.554, 7.392, 0.204], [1.876, 8.255, 4.551], [0.9, 4.804, 9.341], [9.033, 2.979, 2.374], [3.726, 2.188, 1.803], [3.902, 1.902, 5.292], [0.773, 4.233, 1.997], [3.997, 0.712, 10.054], [8.235, 3.076, 1.207], [6.438, 2.215, 10.032], [7.373, 0.811, 1.555], [4.822, 8.596, 7.279], [7.694, 9.506, 7.491], [5.068, 4.273, 1.688], [7.604, 4.291, 9.555], [7.045, 8.882, 3.153], [3.622, 7.346, 3.065], [4.023, 4.915, 9.455], [6.031, 6.723, 3.187], [1.84, 5.18, 2.38], [5.775, 6.199, 7.161], [5.312, 5.532, 1.114], [0.086, 2.972, 4.931], [2.339, 10.261, 5.852], [6.112, 6.524, 1.818], [8.056, 9.909, 3.535], [5.182, 1.112, 5.077], [2.947, 1.238, 6.262], [1.813, 9.325, 1.12], [1.37, 3.406, 8.878], [7.316, 2.026, 0.816], [4.177, 3.407, 1.066], [7.282, 3.512, 5.981]], "H": [[1.916, 6.316, 8.214], [9.193, 7.535, 6.796], [10.227, 0.527, 0.222], [3.59, 6.925, 2.064], [6.738, 9.916, 10.222], [2.912, 2.483, 2.479], [10.119, 8.77, 1.715], [6.228, 3.524, 6.244], [4.142, 2.898, 5.677], [1.497, 5.097, 10.19], [6.536, 4.508, 3.245], [7.854, 3.035, 6.774], [4.839, 2.115, 8.771], [9.778, 4.903, 7.08], [3.388, 2.053, 4.342], [7.01, 7.589, 4.886], [3.179, 9.894, 3.957], [2.893, 9.352, 9.168], [2.138, 1.932, 6.519], [6.06, 9.307, 3.416], [4.528, 1.811, 2.438], [10.013, 9.38, 4.088], [1.039, 8.335, 7.296], [8.633, 6.36, 9.499], [6.288, 5.902, 6.242], [8.103, 7.069, 3.575], [6.194, 2.85, 2.796], [8.804, 8.909, 5.268], [2.862, 4.493, 7.69], [10.28, 6.683, 0.789], [9.014, 9.688, 10.118], [8.604, 8.068, 9.419], [3.963, 5.596, 6.087], [0.87, 3.703, 1.064], [10.299, 3.048, 6.018], [4.789, 7.066, 4.854], [4.383, 5.579, 4.021], [3.895, 8.023, 7.348], [4.794, 9.102, 6.309], [8.746, 9.616, 7.289], [9.107, 4.647, 4.569], [10.202, 4.67, 9.705], [5.832, 1.569, 4.338], [7.712, 5.124, 8.887], [0.973, 8.091, 5.124], [1.336, 0.898, 1.899], [5.748, 1.029, 6.002], [8.512, 0.921, 5.963], [3.465, 1.07, 7.215], [1.704, 9.83, 6.613], [7.628, 1.232, 7.941], [4.234, 8.874, 10.207], [0.573, 2.684, 9.097], [7.423, 2.975, 5.051], [7.629, 4.535, 5.863], [5.05, 6.761, 9.682], [2.606, 8.678, 0.793], [1.89, 0.903, 9.463], [1.596, 7.088, 0.308], [1.879, 6.433, 6.057], [0.517, 0.262, 8.19], [3.919, 8.386, 2.946], [6.068, 3.469, 8.353], [5.053, 3.732, 3.782], [2.077, 5.823, 1.536], [2.774, 4.626, 2.539], [8.902, 5.06, 0.762], [6.767, 7.478, 10.304], [8.151, 6.2, 7.155], [6.304, 5.681, 7.959], [1.464, 3.357, 7.787], [4.97, 0.1, 4.739], [10.223, 0.565, 6.006], [1.151, 2.754, 4.76]]}}, "structure_relaxed_by_dft": {"cubic_cell_side_angstrom": 10.313, "positions_angstrom": {"C": [[2.51, 9.529, 4.732], [5.279, 1.355, 9.439], [4.777, 6.546, 3.915], [0.869, 5.992, 8.388], [8.406, 7.225, 7.475], [0.162, 7.24, 9.027], [4.407, 5.667, 7.115], [8.941, 1.862, 3.227], [10.081, 3.943, 2.768], [4.823, 5.809, 10.177], [10.08, 9.833, 10.162], [0.815, 5.413, 4.567], [3.697, 5.063, 8.074], [7.041, 9.924, 0.952], [6.792, 7.512, 1.084], [2.094, 0.251, 1.485], [1.624, 5.962, 3.609], [7.055, 8.723, 1.664], [10.136, 4.313, 4.235], [5.744, 3.771, 2.951], [5.748, 0.292, 8.462], [9.412, 0.687, 5.332], [0.355, 9.681, 8.796], [1.011, 5.832, 5.932], [2.36, 7.22, 3.768], [6.664, 3.305, 9.214], [9.122, 9.708, 4.588], [8.955, 7.203, 8.908], [3.904, 9.58, 9.467], [9.632, 1.827, 4.416], [7.25, 8.175, 7.391], [7.17, 7.508, 3.823], [3.581, 3.736, 10.142], [7.02, 0.344, 7.84], [2.595, 2.889, 9.577], [0.602, 8.471, 8.293], [4.853, 9.601, 8.327], [8.293, 4.223, 0.398], [2.686, 1.499, 9.83], [5.978, 7.707, 7.327], [0.343, 5.55, 7.061], [8.068, 0.754, 2.844], [3.231, 1.036, 0.961], [0.396, 8.803, 0.836], [0.52, 7.385, 0.214], [1.876, 8.25, 4.515], [0.882, 4.805, 9.346], [9.055, 2.975, 2.36], [3.73, 2.168, 1.794], [3.828, 1.917, 5.307], [0.816, 4.225, 1.992], [3.986, 0.677, 10.047], [8.242, 3.069, 1.199], [6.43, 2.203, 10.034], [7.363, 0.802, 1.562], [4.817, 8.635, 7.191], [7.671, 9.544, 7.416], [5.086, 4.24, 1.694], [7.604, 4.269, 9.525], [7.078, 8.866, 3.155], [3.7, 7.327, 3.116], [4.023, 4.919, 9.48], [6.095, 6.657, 3.214], [1.893, 5.172, 2.366], [5.771, 6.216, 7.26], [5.345, 5.51, 1.134], [0.106, 2.98, 4.949], [2.29, 10.251, 5.845], [6.163, 6.483, 1.845], [8.07, 9.914, 3.557], [5.127, 1.161, 5.061], [2.909, 1.215, 6.293], [1.787, 9.302, 1.156], [1.358, 3.408, 8.879], [7.313, 2.018, 0.815], [4.19, 3.386, 1.058], [7.245, 3.568, 5.895]], "H": [[1.893, 6.344, 8.229], [9.191, 7.572, 6.797], [10.22, 0.534, 0.237], [3.675, 6.931, 2.1], [6.821, 9.891, 10.207], [2.915, 2.471, 2.47], [10.065, 8.76, 1.725], [6.19, 3.502, 6.159], [4.05, 2.92, 5.696], [1.483, 5.098, 10.195], [6.558, 4.428, 3.242], [7.855, 3.371, 6.778], [4.824, 2.108, 8.785], [9.748, 4.95, 7.053], [3.285, 2.065, 4.369], [7.045, 7.599, 4.906], [3.21, 9.883, 3.982], [2.89, 9.301, 9.176], [2.099, 1.89, 6.599], [6.08, 9.299, 3.397], [4.529, 1.782, 2.433], [10.038, 9.4, 4.057], [1.032, 8.33, 7.307], [8.571, 6.374, 9.49], [6.332, 5.879, 6.381], [8.166, 7.077, 3.622], [6.152, 2.772, 2.802], [8.87, 8.895, 5.271], [2.815, 4.559, 7.719], [10.245, 6.668, 0.797], [8.996, 9.702, 10.121], [8.574, 8.084, 9.421], [3.982, 5.633, 6.118], [0.892, 3.723, 1.039], [10.232, 3.064, 6.027], [4.863, 7.01, 4.901], [4.416, 5.523, 4.076], [3.874, 8.078, 7.196], [4.868, 9.172, 6.238], [8.719, 9.671, 7.188], [9.147, 4.662, 4.56], [10.177, 4.676, 9.703], [5.768, 1.655, 4.336], [7.735, 5.09, 8.84], [0.931, 8.095, 5.027], [1.309, 0.905, 1.882], [5.699, 1.063, 5.983], [8.547, 0.95, 5.962], [3.459, 1.012, 7.225], [1.607, 9.826, 6.57], [7.578, 1.276, 7.882], [4.25, 8.839, 10.207], [0.56, 2.678, 9.086], [7.478, 2.848, 5.115], [7.459, 4.569, 5.521], [5.054, 6.763, 9.72], [2.585, 8.646, 0.843], [1.858, 0.894, 9.498], [1.565, 7.084, 0.312], [1.907, 6.431, 6.073], [0.563, 0.261, 8.208], [4.02, 8.368, 3.03], [6.06, 3.44, 8.325], [5.045, 3.707, 3.79], [2.127, 5.822, 1.52], [2.839, 4.635, 2.532], [8.894, 5.056, 0.738], [6.753, 7.461, 0.001], [8.142, 6.228, 7.128], [6.235, 5.738, 8.123], [1.454, 3.383, 7.782], [4.943, 0.153, 4.69], [10.261, 0.567, 6.012], [1.183, 2.765, 4.851]]}}, "run_times": ["melt and quenches on learned NEPs in LAMMPS, and an anneal on PET-MAD-S 1.6, 6 runs (151 atoms): 6,826 to 8,572 s each on 4 vCPUs (AMD EPYC, Intel Xeon).", "r²SCAN+rVV10 relaxation in VASP, 6 runs (151 atoms): 453 to 2,760 s each on 16 vCPUs (AMD EPYC, Intel Xeon).", "r²SCAN response to a field in VASP, with no result, 3 runs: 342 to 4,105 s each on 16 vCPUs (AMD EPYC).", "r²SCAN+rVV10 elastic constants in VASP, 6 runs (151 atoms): 935 to 4,622 s each on 16 vCPUs (AMD EPYC).", "HSE06 levels in VASP, 4 runs (151 atoms): 79 to 460 s each on 16 vCPUs (AMD EPYC, Intel Xeon).", "r²SCAN optical spectrum in VASP, 4 runs (151 atoms): 402 to 820 s each on 16 vCPUs (AMD EPYC, Intel Xeon).", "r²SCAN response to a field in VASP (151 atoms): 1,336 s on 16 vCPUs (AMD EPYC).", "r²SCAN response to a field in VASP (again, by damped steps, as the Born charges had missed their sum rule) (151 atoms): 2,852 s on 16 vCPUs (Intel Xeon).", "r²SCAN+rVV10 force constants in VASP (151 atoms): 908 s on 16 vCPUs (AMD EPYC)."]}